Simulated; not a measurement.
{"formula": "LiAg2VS4", "space_group": "I-42m", "property": "spin–orbit splittings at the band edges", "method": {"name": "r²SCAN with spin–orbit coupling", "program": "dft", "known_error": "In our tests on 11 semiconductors with no atom heavier than tellurium, r²SCAN's split-off energies were typically 5% under the measured ones (in Carrier and Wei, arXiv:cond-mat/0403409), while its gaps are usually too narrow, and its spin splittings have had only one test against measurement (Sakano et al., arXiv:1205.3005)."}, "notes": ["The bands, and so the gap, were made self-consistent with spin–orbit coupling, with no atom moved.", "Coordinates of k are in the reciprocal axes of the conventional cell.", "The remaining notes are on the crystal's structure and ground state.", "r²SCAN puts Cu's and Ag's filled d levels too high, so such a compound's gap is typically 0.6 to 1.1 eV too narrow, and can close."], "caution": "Some of these results are doubtful; see the notes after them.", "structure": {"cell": {"a": 5.62, "c": 10.996}, "sites": [["Li", "2a", 0, 0, 0], ["Ag", "4d", 0, 0.5, 0.25], ["V", "2b", 0, 0, 0.5], ["S", "8i", 0.2255, 0.2255, 0.3896]], "relaxed_in": "r²SCAN", "starting_structure": "a calculated one from the Alexandria database"}, "values": {"r²SCAN_gap_without_the_coupling_eV": 0.55, "r²SCAN_gap_with_the_coupling_eV": 0.54, "valence_top_at": "near k = (0.47, 0.47, 0)", "conduction_bottom_at": "zone-boundary point k = (0, 0, 1)", "valence_spin_splitting_meV": 25, "valence_spin_splitting_coefficient_α_eV_Å": 0.27, "conduction_spin_splitting_meV": 0, "conduction_spin_splitting_coefficient_α_eV_Å": "under 0.05"}, "ground_state": {"method": "r²SCAN", "program": "dft", "energy_above_hull_meV_per_atom": 7, "magnetic_order": "none"}, "notes_on_the_results": {"notes": ["r²SCAN's gap with the coupling, 0.54 eV, is well under HSE06's with spin–orbit coupling, 1.14, which can make the spin splittings many times too large.", "Without the coupling, neither edge is a threefold level that lies clear of the other bands, so no split-off energy is given.", "Spins at the valence edge: the band's two branches lie 25 meV apart. The edge lies 0.049 Å⁻¹ from the zone-boundary point k = (0.5, 0.5, 0), where time reversal makes them meet, and 7.1 meV higher than the band there. Near that point they part by 2αk, with a linear coefficient α of 0.27 eV Å along [1 1 0], 0.09 along [1 −1 0], and next to nothing at right angles to both. The spins keep mostly to one axis, along [1 −1 0]. Their component along it makes up 91% of their squared length, with each direction of k weighted by its splitting squared. The points that are equivalent to it, or nearly, have other axes, and over them all the share is 50%. Rashba's pattern makes up 21% of the spins' squared length, with the same weights.", "Spins at the conduction edge: the band's two branches lie within 1 meV of each other. Near the zone-boundary point k = (0, 0, 1) they have no splitting that is linear in k, or one with a coefficient under 0.05 eV Å. The fit gives about 0.012, which is too small to be resolved here."]}, "run_times": {"this_property": ["r²SCAN+SOC single point with band energies (8 atoms, 5×5×5 k-mesh, with a search for the band edges over many further k-points): 8 s on 16 vCPUs (AMD EPYC)."]}}